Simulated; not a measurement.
{"formula": "Y2NCl3", "space_group": "C2/m", "property": "dielectric response", "method": {"name": "r²SCAN perturbation theory, at 0 K", "program": "dft", "known_error": "In our tests against measurements, in r²SCAN, electronic permittivities of main-group and closed-shell compounds were typically 4% too high (65 crystals), and static ones under 20 were 4% off (85, mostly measured at room temperature)."}, "notes": ["The indices and the reflectance, at normal incidence, hold well below the gap and above the vibrations, and the polarisability is by Clausius and Mossotti's relation. A single permittivity is a mean over directions, and the single index and the reflectance follow from the mean electronic permittivity. The principal indices are listed lowest first, and the birefringence is their spread.", "Tensors have x along a and y in the plane of a and b, and a Born tensor is that of the atom at its site's listed position, with a row for each direction of the field. An element's sites are numbered in the structure's order.", "The listed frequencies are harmonic, at Γ and transverse, with each degenerate set given once. Stability away from Γ wasn't calculated.", "The remaining notes are on the crystal's structure and ground state.", "The gap of a halide in r²SCAN is typically 25 to 35% too narrow, by our tests."], "caution": "The crystal's structure or ground state is in some doubt; see the notes after the results.", "values": {"static_permittivity": 8.23, "electronic_permittivity": 3.7, "ionic_permittivity": 4.53, "refractive_index": 1.92, "principal_refractive_indices": [1.836, 1.952, 1.982], "birefringence": 0.146, "reflectance_below_the_gap": 0.1, "electronic_polarisability_Å3_per_formula_unit": 15.6, "static_permittivity_tensor": [[6.35, 0, 0.84], [0, 10.6, 0], [0.84, 0, 7.76]], "electronic_permittivity_tensor": [[3.47, 0, 0.18], [0, 3.93, 0], [0.18, 0, 3.71]], "born_charges_e": [{"site": "Y1", "mean": 2.93, "tensor": [[3.18, 0, 0.3], [0, 2.67, 0], [0.15, 0, 2.93]]}, {"site": "Y2", "mean": 3.53, "tensor": [[2.5, 0, 0.32], [0, 4.42, 0], [0.5, 0, 3.68]]}, {"site": "N", "mean": -2.97, "tensor": [[-2.32, 0, -0.23], [0, -3.64, 0], [-0.18, 0, -2.96]]}, {"site": "Cl1", "mean": -1.27, "tensor": [[-0.79, 0, -0.31], [0, -1.25, 0], [-0.39, 0, -1.78]]}, {"site": "Cl2", "mean": -1.18, "tensor": [[-1.55, 0, 0.01], [0, -1.08, 0], [0.03, 0, -0.92]]}, {"site": "Cl3", "mean": -1.04, "tensor": [[-1.03, 0, -0.09], [0, -1.12, 0], [-0.1, 0, -0.96]]}], "infrared_active_frequencies_cm-1": [96, 113, 132, 151, 169, 186, 186, 205, 220, 231, 233, 265, 393, 509, 565], "permittivity_that_each_adds": [0.11, 0.04, 1.05, 0.42, 0.23, 0.01, 0.23, 0.34, 0.28, 0.21, 0.23, 0.06, 0.84, 0.32, 0.16], "other_optical_frequencies_cm-1": [80, 87, 102, 123, 137, 159, 171, 180, 194, 198, 217, 228, 234, 247, 285, 354, 454, 608], "highest_polar_longitudinal_frequency_cm-1": 608}, "structure": {"cell": {"a": 15.833, "b": 3.828, "c": 10.555, "beta": 120.33}, "sites": [["Y", "4i", 0.0872, 0, 0.454], ["Y", "4i", 0.3634, 0, 0.2075], ["N", "4i", 0.0761, 0, 0.6567], ["Cl", "4i", 0.1637, 0, 0.0131], ["Cl", "4i", 0.2743, 0, 0.3852], ["Cl", "4i", 0.4497, 0, 0.7532]], "relaxed_in": "r²SCAN", "starting_structure": "a measured one from the Crystallography Open Database"}, "ground_state": {"method": "r²SCAN", "program": "dft", "energy_above_hull_meV_per_atom": 0, "magnetic_order": "none"}, "notes_on_the_results": {"notes": ["Of the 4.53 that the ions add to the mean permittivity, 1.05 comes from the vibration at 132 cm⁻¹ (kinetic energy 74% Y and 26% Cl), 0.84 from that at 393 cm⁻¹ (94% N) and 0.42 from that at 151 cm⁻¹ (80% Cl and 19% Y). The lowest vibration that adds 0.1 or more is at 96 cm⁻¹ (84% Cl and 16% Y), and adds 0.11. The polar vibrations' mean frequency, weighted by what each adds and taken over inverse squares, is 181 cm⁻¹.", "The lowest optical vibration's kinetic energy is 74% Y and 24% Cl, and the highest one's 96% N.", "The structure's symmetry forbids piezoelectricity.", "The remaining notes are on the crystal's structure and ground state.", "Its volume ends 5% larger than in the measured structure from which it began, which is beyond the usual error."]}, "run_times": {"this_property": ["r²SCAN DFPT Γ-point phonons, permittivity and Born charges with their ground state (12 atoms, 60 k-points, further k-points of its own for the field's response): 58 s on 4 vCPUs (Intel Xeon 6975P-C)."]}}